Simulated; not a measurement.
{"material": "amorphous Si₇₄H₂₀N₆ at 2.265 g/cm³", "family": "covalent amorphous films", "design": {"base": "Si", "second": "H", "second_percent": 20, "third": "N", "third_percent": 6, "fourth": null, "fourth_percent": 0, "packing": 99}, "nominal_atomic_percent": {"H": 20.0, "N": 6.0, "Si": 74.0}, "method": "One cell of this glass, which learned potentials quenched from the melt and DFT then relaxed. One cell's values scatter about the glass's. Springs hindered gas molecules from forming while it was hot, and where there is Si they also hinder any O from bonding to C or H. The density is an input. So fast a quench leaves far more dangling bonds than a real film has, and the composition may really crystallise or unmix. VASP then calculated the cells in r²SCAN+rVV10 at one k-point, without spin. A cell counts as relaxed if no force is over 0.15 eV/Å. A learned potential proposes how the ions follow a strain or a field, and directions in which it slides are pinned. That can leave one cell's modulus a fifth too high. The moduli are Voigt's averages, an upper bound. Neighbours are counted within 0.4 Å of the sum of their covalent radii but not across four-membered rings, and their means are over the atoms other than hydrogen. The mean bond length averages each kind of bond's median, and leaves out bonds to hydrogen. The formation energy is from the elements' crystals and molecules, whose runs had their own cutoff and k-meshes, with no correction. The electrons' responses are plain r²SCAN's. The spectrum is of independent electrons on a finer mesh, with the empty bands raised by HSE06's shift. The index is at 633 nm, from ε∞ in a finite field, with that spectrum's dispersion. A defect's absorption can pull a cell's index below √ε∞.", "check_against_measurements": {"summary": "Against measurements on deposited films, at their measured densities, this method's mean error, and its root-mean-square error in a change, were: Young's modulus 15% high and 31% (9 cases, and 4 with no value); index 31% high and 76% (10 cases, and 7 with no value); dielectric constant κ 4% low and 23% (13 cases, and 1 with no value). Over amorphous materials of all sorts, they were 1% high and 2% for 50 bond lengths, and 1% high and 13% for 53 coordination numbers. The index did no better than predicting no change. No formation energy or thermal conductivity was compared.", "properties": {"Young's modulus": {"bar": "missed, with an error in a change of 31%, against a bar of 22% and 143% for predicting no change", "least_change_taken_as_resolved": "37%"}, "dielectric constant κ": {"bar": "missed, with an error in a change of 23%, against a bar of 15% and 40% for predicting no change", "least_change_taken_as_resolved": "27%"}, "mean bond length": {"bar": "missed, with an error in a change of 2.7% among films, against a bar of 2% and 22% for predicting no change", "least_change_taken_as_resolved": "4%"}, "mean coordination number": {"bar": "missed, with an error in a change of 13% (15% among films), against a bar of 10% and 69% for predicting no change", "least_change_taken_as_resolved": "17%"}}, "failed": {"refractive index": "an error in a change of 76%, against a bar of 3.5% and 18% for predicting no change"}}, "atoms_in_the_cell": {"H": 23, "N": 7, "Si": 86}, "density_g_per_cm3": 2.265, "youngs_modulus_gpa": 105.378, "mean_coordination": 3.925, "mean_bond_length_angstrom": 2.277, "formation_energy_ev_per_atom": 0.135, "pressure_gpa": 1.535, "bulk_modulus_gpa": 70.654, "shear_modulus_gpa": 42.103, "failures": [], "structure_from_the_learned_potential": {"cubic_cell_side_angstrom": 12.297, "positions_angstrom": {"H": [[11.657, 6.141, 10.702], [8.56, 10.909, 4.546], [12.0, 0.337, 2.11], [5.787, 0.319, 12.126], [3.52, 9.762, 2.97], [7.743, 0.307, 6.231], [6.202, 7.819, 3.11], [6.313, 2.554, 11.628], [11.564, 10.845, 7.089], [12.188, 2.129, 3.844], [9.367, 11.784, 8.123], [9.316, 4.236, 11.823], [8.791, 9.201, 11.178], [7.212, 4.707, 2.664], [1.269, 0.214, 3.286], [8.135, 2.079, 11.107], [6.529, 3.053, 1.601], [11.194, 11.746, 8.859], [8.561, 8.372, 3.83], [8.457, 9.908, 7.331], [11.069, 3.387, 11.344], [11.265, 5.21, 1.788], [10.819, 7.777, 3.473]], "N": [[1.687, 4.982, 11.48], [2.291, 6.424, 9.088], [3.516, 5.437, 1.189], [2.709, 4.246, 7.152], [4.355, 5.464, 10.807], [2.468, 7.683, 11.564], [5.434, 7.653, 8.756]], "Si": [[11.24, 6.005, 5.77], [10.646, 6.13, 9.604], [11.916, 8.077, 2.499], [5.361, 6.469, 7.415], [11.849, 2.586, 10.358], [3.32, 6.835, 2.226], [5.175, 6.842, 3.576], [2.871, 2.643, 3.874], [6.416, 6.928, 0.672], [1.683, 10.296, 0.771], [11.448, 11.363, 4.064], [8.791, 1.273, 3.099], [8.946, 7.063, 1.023], [4.564, 0.292, 7.058], [11.67, 9.964, 5.89], [8.763, 0.125, 9.331], [5.499, 2.396, 6.364], [3.579, 1.686, 0.408], [11.009, 2.839, 8.219], [6.795, 0.203, 0.925], [3.503, 2.293, 10.445], [4.769, 10.65, 10.642], [8.619, 1.328, 0.004], [7.317, 3.964, 9.277], [0.264, 11.491, 9.364], [4.656, 7.728, 5.612], [2.35, 7.61, 5.968], [5.199, 2.781, 4.083], [8.451, 9.455, 8.749], [3.625, 11.601, 0.419], [11.576, 1.273, 4.919], [4.408, 4.282, 7.517], [4.893, 5.215, 0.164], [5.462, 9.005, 0.133], [6.032, 11.051, 3.744], [6.891, 11.063, 9.515], [7.767, 6.885, 11.189], [8.828, 9.432, 1.816], [9.77, 4.722, 4.476], [8.704, 2.265, 8.474], [6.471, 1.009, 3.111], [11.653, 5.029, 7.832], [0.399, 9.155, 9.309], [3.645, 0.337, 9.206], [7.177, 7.556, 9.008], [4.889, 4.093, 9.805], [6.712, 10.259, 1.634], [8.19, 8.085, 5.267], [1.904, 4.826, 0.906], [1.088, 5.806, 4.938], [6.301, 4.848, 3.839], [9.969, 12.051, 11.299], [5.712, 10.646, 7.523], [2.633, 11.607, 6.017], [6.235, 9.497, 5.558], [1.866, 2.652, 1.696], [12.133, 1.504, 1.191], [10.326, 8.108, 6.361], [9.913, 2.544, 1.47], [1.672, 0.281, 7.908], [3.243, 8.515, 0.635], [11.198, 8.059, 0.291], [1.593, 9.64, 5.192], [2.247, 8.008, 8.306], [0.758, 10.049, 2.977], [3.969, 11.174, 2.752], [9.825, 4.922, 2.088], [7.871, 5.729, 5.353], [2.744, 6.185, 10.746], [1.112, 6.291, 2.652], [10.519, 8.306, 8.734], [1.663, 4.936, 8.387], [12.139, 0.511, 11.312], [8.858, 5.004, 10.639], [4.383, 9.072, 8.806], [9.8, 9.866, 12.069], [7.803, 1.789, 6.433], [0.409, 1.968, 6.819], [5.535, 3.005, 0.499], [7.537, 5.641, 7.655], [1.588, 3.647, 10.324], [9.321, 11.227, 3.295], [0.942, 8.596, 11.518], [1.783, 3.674, 5.774], [2.574, 0.35, 3.966], [9.503, 2.407, 4.969]]}}, "structure_relaxed_by_dft": {"cubic_cell_side_angstrom": 12.297, "positions_angstrom": {"H": [[11.647, 6.237, 10.774], [8.524, 10.897, 4.569], [11.996, 0.293, 2.124], [5.801, 0.302, 12.113], [3.48, 9.751, 3.005], [7.698, 0.289, 6.316], [6.252, 7.781, 3.021], [6.333, 2.566, 11.623], [11.53, 10.824, 7.131], [12.149, 2.112, 3.851], [9.365, 11.844, 8.126], [9.289, 4.383, 11.917], [8.7, 9.052, 11.152], [7.228, 4.694, 2.612], [1.239, 0.249, 3.259], [8.147, 2.091, 11.135], [6.545, 3.016, 1.622], [11.124, 11.677, 8.87], [8.594, 8.364, 3.856], [8.547, 10.011, 7.238], [11.116, 3.417, 11.359], [11.352, 5.143, 1.852], [10.863, 7.698, 3.556]], "N": [[1.726, 4.982, 11.484], [2.32, 6.418, 9.083], [3.568, 5.472, 1.168], [2.713, 4.217, 7.166], [4.389, 5.485, 10.818], [2.459, 7.695, 11.56], [5.423, 7.677, 8.618]], "Si": [[11.269, 6.002, 5.793], [10.708, 6.204, 9.603], [11.9, 8.052, 2.536], [5.381, 6.429, 7.32], [11.868, 2.583, 10.37], [3.341, 6.876, 2.21], [5.196, 6.842, 3.529], [2.85, 2.635, 3.862], [6.566, 6.981, 0.565], [1.652, 10.292, 0.774], [11.417, 11.347, 4.096], [8.758, 1.269, 3.124], [8.97, 7.02, 1.251], [4.538, 0.312, 7.024], [11.653, 9.961, 5.92], [8.737, 0.158, 9.343], [5.488, 2.409, 6.342], [3.596, 1.69, 0.404], [11.0, 2.883, 8.245], [6.791, 0.191, 0.932], [3.55, 2.292, 10.426], [4.828, 10.562, 10.651], [8.613, 1.316, 0.023], [7.332, 4.042, 9.291], [0.218, 11.49, 9.347], [4.681, 7.718, 5.553], [2.372, 7.601, 5.959], [5.185, 2.784, 4.056], [8.441, 9.523, 8.642], [3.63, 11.591, 0.444], [11.56, 1.245, 4.937], [4.42, 4.286, 7.501], [4.95, 5.224, 0.167], [5.447, 9.053, 0.144], [6.004, 11.05, 3.761], [6.861, 11.092, 9.449], [7.649, 6.822, 10.919], [8.809, 9.419, 1.853], [9.793, 4.664, 4.552], [8.696, 2.308, 8.522], [6.439, 1.0, 3.119], [11.696, 5.053, 7.863], [0.399, 9.157, 9.294], [3.622, 0.324, 9.187], [7.17, 7.619, 8.803], [4.91, 4.115, 9.792], [6.686, 10.262, 1.677], [8.205, 8.076, 5.277], [1.953, 4.839, 0.902], [1.114, 5.801, 4.934], [6.309, 4.835, 3.788], [9.913, 12.004, 11.314], [5.684, 10.682, 7.47], [2.575, 11.621, 6.041], [6.245, 9.498, 5.554], [1.857, 2.657, 1.673], [12.118, 1.471, 1.216], [10.329, 8.093, 6.368], [9.923, 2.517, 1.497], [1.626, 0.314, 7.929], [3.235, 8.529, 0.635], [11.146, 8.063, 0.322], [1.575, 9.632, 5.215], [2.261, 8.009, 8.307], [0.735, 10.045, 2.995], [3.925, 11.172, 2.781], [9.911, 4.866, 2.186], [7.866, 5.713, 5.316], [2.769, 6.199, 10.75], [1.149, 6.309, 2.653], [10.506, 8.361, 8.733], [1.687, 4.923, 8.406], [12.092, 0.485, 11.316], [8.972, 5.039, 10.624], [4.375, 9.104, 8.764], [9.681, 9.797, 12.041], [7.77, 1.777, 6.488], [0.371, 1.982, 6.823], [5.558, 2.995, 0.505], [7.596, 5.659, 7.611], [1.627, 3.633, 10.343], [9.297, 11.239, 3.325], [0.912, 8.572, 11.509], [1.785, 3.665, 5.777], [2.531, 0.34, 3.976], [9.479, 2.353, 5.022]]}}, "run_times": ["melt and quenches on learned NEPs in LAMMPS, and an anneal on PET-MAD-S 1.6, 6 runs (115 to 116 atoms): 2,722 to 6,057 s each on 4 vCPUs (AMD EPYC, Intel Xeon).", "r²SCAN+rVV10 relaxation in VASP, 6 runs (115 to 116 atoms): 495 to 3,394 s each on 16 vCPUs (AMD EPYC, Intel Xeon).", "r²SCAN response to a field in VASP, with no result, 2 runs: 101 to 151 s each on 16 vCPUs (AMD EPYC).", "r²SCAN+rVV10 elastic constants in VASP, 6 runs (115 to 116 atoms): 875 to 2,299 s each on 16 vCPUs (AMD EPYC, Intel Xeon).", "HSE06 levels in VASP, 4 runs (115 to 116 atoms): 118 to 176 s each on 16 vCPUs (AMD EPYC).", "r²SCAN optical spectrum in VASP, 4 runs (115 to 116 atoms): 476 to 959 s each on 16 vCPUs (AMD EPYC).", "r²SCAN response to a field in VASP, 2 runs (115 to 116 atoms): 1,580 to 2,349 s each on 16 vCPUs (Intel Xeon).", "r²SCAN+rVV10 force constants in VASP, 2 runs (115 to 116 atoms): 585 to 823 s each on 16 vCPUs (Intel Xeon)."]}